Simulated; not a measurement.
{"formula": "HfTiF6", "space_group": "R-3m", "property": "surface energy and band edges", "of": {"face": "(1 1 -2 0)", "termination": "2 F, with HfTiF2 at 1.42 Å beneath it as cut"}, "method": {"name": "r²SCAN+U (U = 1.4 eV on Ti) on a slab", "program": "dft"}, "notes": ["The cut parts a slightly buckled plane of atoms, and a face that ends in the whole plane can have very different values.", "The cut breaks 8.3 Ti–F (2.12 Å) bonds per nm², for the two new faces together.", "In the slab, the orbitals that have a U started from the crystal's own filling. The free atoms were slightly shaken. The outer ions' other fillings weren't searched, and one may lie lower.", "The slab is bare and stoichiometric. A learned potential (PET-OMat) chose its cut and starting positions, from which r²SCAN+U relaxed it.", "The values leave out spin–orbit coupling.", "The remaining notes are on the crystal's structure and ground state.", "In our tests on five chlorides and bromides, the gap in r²SCAN with a U was up to 1.5 eV too narrow. We have tested no fluoride, whose gap may be several eV too narrow.", "r²SCAN+U can choose the wrong magnetic order, or give one to a crystal that really has none.", "With a U, an order of the d orbitals can distort a crystal far more than it really does."], "caution": "Some of these results are doubtful; see the notes after them.", "values": {"surface_energy_J_per_m2": null, "ionisation_energy_eV": null, "electron_affinity_eV": null}, "structure": {"cell": {"a": 5.86, "c": 14.165}, "sites": [["Hf", "3a", 0, 0, 0], ["Ti", "3b", 0, 0, 0.5], ["F", "18h", 0.1611, 0.8389, 0.0815]], "relaxed_in": "r²SCAN+U (U = 1.4 eV on Ti)", "starting_structure": "a calculated one from the Materials Cloud three-dimensional crystals database, as copied in the data set Massive Atomic Diversity", "slab": {"atoms": 64, "thickness_A": 11.7, "surface_cell": {"a": 10.03, "b": 10.15, "gamma": 109.7}}}, "ground_state": {"method": "r²SCAN+U", "program": "dft", "energy_above_hull_meV_per_atom": 33, "magnetic_order": "antiferromagnetic"}, "notes_on_the_results": {"notes": ["The slab, or the cell that it's set against, may not have kept the crystal's state of spins and orbitals. More than 3.5 Å below the face, neighbouring atoms move 0.5 Å against each other as the slab relaxes, so it may no longer be a piece of this crystal. So its figures are unreliable, and none is given as a value.", "The remaining notes are on the crystal's structure and ground state.", "The crystal's structure is within 0.1 Å of space group Fm-3m.", "The crystal's relaxation began in space group Fm-3m with 8 atoms in the primitive cell, and didn't keep that symmetry."], "on_the_method": {"known_error": "None applies, since it gives no value."}}, "run_times": {"this_property": ["The learned potential PET-OMat, first guess at the structure, which DFT may not use (16 atoms): 13 s on 4 vCPUs (AMD EPYC).", "The learned potential PET-OMat, screening and relaxations of candidate slabs, 3 runs (at most 96 atoms): from 74 s (1 face) to 8.4 min (13 faces) on 16 vCPUs (Intel Xeon), summing to 12 min.", "r²SCAN+U relaxation in a fixed cell, 7 runs (spin-polarised): from 18 s (16 atoms, 48 k-points, 5 steps) to 25 min (96 atoms, 4 k-points, cell with vacuum, 25 steps) on 16 vCPUs, summing to 50 min.", "r²SCAN+U single point, 3 runs (16 atoms, spin-polarised): from 23 s (36 k-points) to 25 s (56 k-points) on 4 vCPUs (AMD EPYC), summing to 73 s.", "r²SCAN+U single point, 5 runs (spin-polarised, cell with vacuum): from 38 s (48 atoms, 8 k-points) to 3.9 min (96 atoms, 4 k-points) on 16 vCPUs, summing to 7.7 min.", "r²SCAN+U single point with band energies (80 atoms, 8 k-points, bands at 22 k-points, spin-polarised, cell with vacuum): 5.6 min on 16 vCPUs (Intel Xeon).", "r²SCAN+U single point with band energies (16 atoms, 24 k-points, bands at 1 k-point, spin-polarised): 14 s on 4 vCPUs (AMD EPYC).", "HSE06 single point with band energies (16 atoms, 24 k-points, bands at 2 k-points, spin-polarised): 79 s on 16 vCPUs (Intel Xeon).", "HSE06 single point, with its SCF unconverged (48 atoms, 6 k-points, spin-polarised, cell with vacuum): 23 min on 16 vCPUs (Intel Xeon).", "HSE06 single point, unfinished (48 atoms, 6 k-points, spin-polarised, cell with vacuum): 20 h on 16 vCPUs (Intel Xeon).", "Together these used 347 vCPU-hours.", "These runs were for 3 cuts of its faces together."]}}